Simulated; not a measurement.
{"formula": "K6Yb3P5S20", "space_group": "C2/c", "property": "a calculation that gave no result", "of": "relaxed structure and ground state", "method": {"name": "r²SCAN", "program": "ABINIT 10.8.3", "in_general": "The crystal is relaxed with density functional theory in ABINIT, a plane-wave PAW code, using r²SCAN, a meta-GGA functional, with spin. DFT starts from a learned potential's guess (PET-MAD or PET-OMat) where that lies near the starting structure, and from the starting structure too where the guess goes far. A few collinear magnetic orders are tried wherever a moment survives, and the relaxation keeps the starting symmetry unless such an order lowers it. All this is at 0 K, for perfectly ordered crystals, without zero-point energy, spin–orbit coupling, a Hubbard U or long-range dispersion forces. ABINIT's PAW files are the JTH set, which was made with PBE."}, "notes": ["Its times may leave out other runs that it had begun."], "structure": {"relaxed_in": null, "starting_structure": "a measured one from the Crystallography Open Database", "before_relaxation": {"space_group": "C2/c", "cell": {"a": 27.12, "b": 12.551, "c": 25.193, "beta": 118.94}, "sites": [["K", "8f", 0.0308, 0.1786, 0.0217], ["K", "8f", 0.0686, 0.2107, 0.2303], ["K", "8f", 0.0722, 0.2054, 0.732], ["K", "8f", 0.1682, 0.3326, 0.577], ["K", "8f", 0.1779, 0.4018, 0.3624], ["K", "8f", 0.2178, 0.2899, 0.0736], ["Yb", "8f", 0.0141, 0.4903, 0.8775], ["Yb", "8f", 0.125, 0.0062, 0.4374], ["Yb", "8f", 0.2327, 0.0302, 0.2434], ["P", "8f", 0.0674, 0.2624, 0.4078], ["P", "8f", 0.0831, 0.2621, 0.9056], ["P", "8f", 0.1267, 0.4623, 0.69], ["P", "8f", 0.1697, 0.0006, 0.5947], ["P", "8f", 0.1773, 0.0278, 0.3362], ["S", "8f", 0.021, 0.1267, 0.3848], ["S", "8f", 0.0341, 0.1338, 0.8969], ["S", "8f", 0.0454, 0.356, 0.4604], ["S", "8f", 0.0503, 0.3509, 0.332], ["S", "8f", 0.0505, 0.3483, 0.8263], ["S", "8f", 0.0679, 0.3733, 0.6204], ["S", "8f", 0.0821, 0.4445, 0.2177], ["S", "8f", 0.0863, 0.3658, 0.9706], ["S", "8f", 0.0935, 0.0479, 0.5278], ["S", "8f", 0.0951, 0.0302, 0.3158], ["S", "8f", 0.1503, 0.2248, 0.4515], ["S", "8f", 0.1599, 0.2024, 0.9277], ["S", "8f", 0.163, 0.1311, 0.1393], ["S", "8f", 0.1736, 0.4496, 0.1634], ["S", "8f", 0.1819, 0.3695, 0.7601], ["S", "8f", 0.1911, 0.1003, 0.7954], ["S", "8f", 0.1958, 0.1628, 0.3013], ["S", "8f", 0.2087, 0.1166, 0.6585], ["S", "8f", 0.2154, 0.0325, 0.0523], ["S", "8f", 0.2264, 0.0249, 0.4279]]}}, "notes_on_the_results": {"notes": ["It was stopped before it finished."]}, "run_times": {"this_calculation": ["The learned potential PET-MAD, first guess at the structure, which DFT may not use (136 atoms): 44 s on 4 vCPUs (AMD EPYC).", "ABINIT, r²SCAN single point, unfinished, 2 runs (136 atoms, 3 k-points, spin-polarised, light settings): 8.0 h each on 32 vCPUs (AMD EPYC).", "Together these used 512 vCPU-hours."]}}